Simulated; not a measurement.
{"material": "amorphous SiO₂/largely crystalline HfO₂ with an oxide layer of 75% Ca and 25% Ti", "family": "dipole layers between amorphous silica and largely crystalline hafnia", "design": {"dopant": "Ti", "codopant": "Ca", "share": 75}, "added_cations_1e14_per_cm2": {"Ca": 5.44, "Ti": 1.81}, "method": "Learned potentials made this structure. NEP89 quenched the two films, and PET-MAD relaxed them, and then, with every mass set to 25 u, melted the middle of the stack at 5000 K, held it at 3200 K for 4.5 ps, cooled it to 1400 K in 9 ps and then to 100 K, and relaxed it. r²SCAN at 500 eV (PAW, Γ point, dipole correction) then relaxed it for up to 12 steps, towards 0.12 eV/Å. Atoms tagged 0 stayed where the potentials put them, and those tagged 2 moved as one body. The undoped stacks' and crystalline oxides' values were calculated beforehand in the DFT code, with the same PAW files. A threshold shift is the vacuum step of a blank, which is the same stack with a layer of HfO₂, less this stack's.", "check_against_measurements": "This method missed its check: for six elements, differences between mean shifts were 0.32 V off, where 0.25 was allowed and predicting no change gives 0.44. That supports a large change's direction, and not its size. The other quantities are unchecked. No measured shift was compared for Ca. Measured with Ti alone, in other stacks: about +0.25 V for 1 nm of its oxide (Maeng et al., Applied Physics Letters 96, 082905, 2010).", "limits": "There is no silicon channel, gate metal or fixed charge, and the layer was put at the interface by hand. The potentials have no explicit long-range electrostatics. PET-MAD's energies favour large dipoles more than r²SCAN's do, so it probably exaggerates differences between layers. The slab's free faces can set its gap. The melt's height is fixed by an assumed volume for each oxide, which the added thickness mostly repeats.", "note": "This is one small glass. Its step scatters from glass to glass by 0.6 to 1.2 V, depending on the layer, so only the mean of many is a prediction. A state's shares are as the DFT code divides it among the atoms, and another division would give other shares.", "zero_of_the_shifts": "The blank only adds HfO₂ to HfO₂, which should shift nothing, yet its vacuum step lies 0.26 ± 0.05 V from that of the stack with no layer, for an unknown cause. So the zero of these shifts is unsure by about that much, and those from the blank were mostly more negative than the measured ones.", "threshold_shift_of_all_cells_V": {"mean": -0.563, "standard_error": 0.072, "cells": 128, "mean_from_the_stack_with_no_layer": -0.298}, "r2SCAN": {"vacuum_step_hafnia_less_silica_eV": -1.029, "slab_gap_eV": 3.08, "highest_filled_state_shares": {"O": 0.94, "Si": 0.05, "Hf": 0.0, "Ca": 0.01, "Ti": 0.0}, "lowest_empty_state_shares": {"O": 0.21, "Si": 0.0, "Hf": 0.05, "Ca": 0.0, "Ti": 0.74}, "threshold_shift_V": -0.915, "largest_force_left_eV_per_angstrom": 0.099, "dopants": {"Ca": {"effective_coordination_number": 4.6, "oxygen_bond_angstrom": 2.321, "share_of_its_oxygens_on_Si": 0.58, "share_of_its_oxygens_on_Hf": 0.54}, "Ti": {"effective_coordination_number": 4.47, "oxygen_bond_angstrom": 1.875, "share_of_its_oxygens_on_Si": 0.3, "share_of_its_oxygens_on_Hf": 0.7}}, "Si_O_Si_bridges": 42, "oxygens_on_one_Si": 12, "O_O_bonds": 0}, "structure_from_the_learned_potentials": {"cell_angstrom": [10.5, 10.5, 29.0], "elements": "O O O O O Si Si O Si Si Si Si O O O O O O Si O O O Si O Si Si O Si Si O O O O O O Si O O O O Si O O O O Si Si Si O O O Si Si Si O O O O O O O Si O O O Si O O Si Si O O Hf Hf O Hf Hf O Hf O O O O O Hf O O O O Hf O O Hf Hf Hf Hf Hf O Hf O O Hf Hf O O O O O O O O Hf O O Hf O Hf O O O O O Hf O O Hf O O O O O Hf O O O O Hf O Hf O O O Hf O Ca Ca O Ti O O Ti O O O O Ca Ca Ca Ca O O O", "tags": "111000101010110100111100010011000101110011101011010100111101110001110000212121122211121111122121111122212111222222222221211111122122211121121222111111111111111111", "positions_angstrom": [[9.094, 9.977, 10.688], [1.716, 7.64, 10.284], [10.4, 1.22, 12.255], [3.056, 2.138, 5.433], [9.836, 2.84, 7.725], [6.588, 8.017, 8.682], [9.702, 10.237, 12.206], [6.633, 6.939, 7.478], [3.044, 8.245, 9.589], [5.746, 5.693, 6.99], [5.437, 3.522, 11.379], [9.728, 3.36, 6.171], [8.556, 10.231, 13.385], [4.652, 0.255, 12.075], [7.892, 8.933, 8.528], [4.092, 8.489, 10.783], [4.562, 0.267, 6.6], [6.863, 2.815, 7.665], [6.744, 5.807, 10.753], [2.407, 1.331, 11.276], [6.791, 3.255, 12.247], [6.577, 7.306, 10.143], [1.737, 2.535, 6.266], [1.404, 1.349, 7.342], [3.181, 6.99, 6.846], [0.226, 4.194, 13.342], [0.522, 5.616, 8.674], [4.098, 9.515, 7.466], [7.72, 4.342, 12.982], [3.088, 8.966, 13.256], [2.936, 9.624, 8.618], [5.341, 8.984, 8.356], [10.031, 4.957, 6.296], [9.262, 4.019, 12.581], [1.696, 6.51, 6.444], [0.988, 2.038, 11.376], [7.609, 4.828, 9.867], [1.658, 8.36, 15.747], [3.284, 7.019, 8.48], [5.412, 4.876, 8.351], [4.296, 9.142, 12.284], [0.386, 2.059, 9.831], [7.46, 5.839, 12.297], [1.871, 3.975, 7.035], [4.226, 2.944, 12.232], [6.883, 3.196, 6.071], [0.36, 7.039, 9.659], [3.607, 1.448, 12.41], [3.531, 8.483, 6.344], [9.907, 6.442, 10.767], [0.426, 2.668, 5.31], [5.988, 8.223, 14.527], [5.512, 3.273, 8.466], [0.095, 1.511, 8.298], [10.306, 8.348, 8.846], [0.217, 9.097, 12.59], [0.299, 5.783, 13.808], [1.052, 3.574, 11.986], [6.562, 4.777, 5.941], [5.655, 8.453, 12.965], [0.496, 3.297, 14.636], [9.226, 9.528, 9.123], [9.449, 0.382, 8.2], [4.343, 6.039, 6.265], [8.344, 2.953, 5.463], [8.506, 9.708, 14.973], [5.49, 2.735, 9.968], [5.295, 5.125, 11.144], [0.892, 5.282, 7.136], [4.426, 1.811, 6.224], [4.299, 2.592, 7.647], [5.72, 2.302, 5.375], [7.319, 1.739, 23.26], [0.238, 2.76, 19.531], [2.066, 0.595, 23.679], [0.322, 8.123, 19.553], [3.818, 1.746, 23.259], [5.509, 9.302, 19.906], [0.275, 6.831, 15.693], [2.063, 5.849, 23.687], [0.315, 2.999, 21.68], [9.066, 8.289, 23.628], [5.527, 6.752, 19.781], [9.423, 8.323, 15.044], [3.628, 2.72, 19.548], [5.57, 0.595, 23.682], [3.581, 4.042, 18.008], [5.609, 4.983, 16.352], [10.47, 1.586, 17.871], [7.509, 2.776, 19.476], [0.301, 9.519, 18.124], [0.313, 5.524, 21.872], [3.814, 6.999, 23.257], [2.017, 0.233, 18.11], [9.066, 9.657, 22.15], [5.389, 5.31, 18.313], [7.27, 7.964, 19.531], [5.597, 3.787, 19.774], [9.133, 5.453, 18.314], [2.135, 5.942, 16.221], [9.064, 5.847, 23.69], [0.315, 1.742, 23.26], [5.567, 9.66, 22.154], [2.107, 0.86, 16.312], [5.566, 5.851, 23.686], [2.124, 9.38, 20.033], [9.088, 1.583, 19.929], [7.902, 3.821, 17.778], [7.318, 0.274, 21.862], [5.565, 3.037, 23.634], [9.067, 3.034, 23.642], [2.065, 9.663, 22.15], [2.062, 8.29, 23.623], [0.315, 8.25, 21.67], [7.316, 6.996, 23.259], [0.315, 0.277, 21.864], [9.065, 4.406, 22.167], [7.325, 2.997, 21.681], [5.562, 8.291, 23.629], [7.212, 6.32, 17.901], [3.816, 8.251, 21.67], [0.344, 4.203, 18.017], [2.001, 5.42, 18.32], [2.019, 4.137, 20.03], [9.058, 9.399, 20.046], [8.977, 0.132, 18.329], [9.17, 5.633, 16.214], [7.32, 8.246, 21.672], [3.815, 5.523, 21.874], [1.894, 1.619, 19.658], [3.819, 0.277, 21.866], [5.566, 4.411, 22.164], [2.068, 3.036, 23.634], [7.618, 4.216, 14.579], [9.086, 4.18, 20.019], [7.185, 1.254, 18.275], [0.314, 6.998, 23.256], [9.065, 6.904, 19.723], [3.807, 8.074, 19.591], [9.064, 0.59, 23.68], [3.824, 6.621, 17.972], [7.318, 5.523, 21.873], [2.063, 4.41, 22.163], [3.818, 2.999, 21.677], [1.634, 10.135, 14.3], [9.383, 2.702, 16.148], [4.028, 1.171, 18.441], [3.182, 7.659, 16.39], [3.395, 9.048, 17.753], [7.564, 9.111, 17.972], [7.228, 5.548, 15.875], [4.69, 8.052, 15.488], [8.938, 0.339, 16.036], [6.925, 6.908, 14.736], [6.878, 9.438, 15.17], [9.364, 7.297, 12.723], [5.62, 10.281, 17.629], [9.617, 4.264, 10.079], [2.592, 2.816, 15.523], [2.02, 6.86, 19.735], [2.942, 1.464, 13.846], [0.295, 6.789, 17.839]]}, "structure_after_r2SCAN": {"cell_angstrom": [10.5, 10.5, 29.0], "elements": "O O O O O Si Si O Si Si Si Si O O O O O O Si O O O Si O Si Si O Si Si O O O O O O Si O O O O Si O O O O Si Si Si O O O Si Si Si O O O O O O O Si O O O Si O O Si Si O O Hf Hf O Hf Hf O Hf O O O O O Hf O O O O Hf O O Hf Hf Hf Hf Hf O Hf O O Hf Hf O O O O O O O O Hf O O Hf O Hf O O O O O Hf O O Hf O O O O O Hf O O O O Hf O Hf O O O Hf O Ca Ca O Ti O O Ti O O O O Ca Ca Ca Ca O O O", "tags": "111000101010110100111100010011000101110011101011010100111101110001110000212121122211121111122121111122212111222222222221211111122122211121121222111111111111111111", "positions_angstrom": [[9.092, 9.917, 10.662], [1.683, 7.647, 10.265], [10.384, 1.091, 12.254], [3.056, 2.138, 5.433], [9.836, 2.84, 7.725], [6.588, 8.017, 8.682], [9.652, 10.125, 12.194], [6.633, 6.939, 7.478], [3.016, 8.235, 9.57], [5.746, 5.693, 6.99], [5.373, 3.418, 11.354], [9.728, 3.36, 6.171], [8.462, 10.072, 13.33], [4.648, 0.129, 12.096], [7.892, 8.933, 8.528], [4.097, 8.428, 10.727], [4.562, 0.267, 6.6], [6.863, 2.815, 7.665], [6.718, 5.717, 10.714], [2.386, 1.201, 11.285], [6.756, 3.091, 12.133], [6.58, 7.235, 10.118], [1.737, 2.535, 6.266], [1.404, 1.349, 7.342], [3.181, 6.99, 6.846], [0.136, 3.996, 13.326], [0.522, 5.616, 8.674], [4.098, 9.515, 7.466], [7.67, 4.158, 12.9], [3.014, 8.827, 13.157], [2.936, 9.624, 8.618], [5.341, 8.984, 8.356], [10.031, 4.957, 6.296], [9.207, 3.811, 12.505], [1.696, 6.51, 6.444], [0.971, 1.923, 11.383], [7.596, 4.751, 9.825], [1.459, 8.046, 15.595], [3.284, 7.019, 8.48], [5.412, 4.876, 8.351], [4.259, 9.019, 12.244], [0.385, 2.016, 9.835], [7.443, 5.682, 12.262], [1.871, 3.975, 7.035], [4.189, 2.815, 12.228], [6.883, 3.196, 6.071], [0.335, 7.037, 9.635], [3.586, 1.312, 12.425], [3.531, 8.483, 6.344], [9.86, 6.424, 10.712], [0.426, 2.668, 5.31], [5.811, 7.95, 14.474], [5.512, 3.273, 8.466], [0.095, 1.511, 8.298], [10.304, 8.331, 8.788], [0.148, 8.971, 12.581], [0.14, 5.584, 13.763], [1.036, 3.449, 12.004], [6.562, 4.777, 5.941], [5.546, 8.211, 12.907], [0.373, 3.085, 14.611], [9.235, 9.516, 9.096], [9.449, 0.382, 8.2], [4.343, 6.039, 6.265], [8.344, 2.953, 5.463], [8.328, 9.457, 14.88], [5.418, 2.666, 9.932], [5.271, 5.026, 11.122], [0.892, 5.282, 7.136], [4.426, 1.811, 6.224], [4.299, 2.592, 7.647], [5.72, 2.302, 5.375], [7.02, 1.315, 23.128], [-0.044, 2.382, 19.415], [1.767, 0.172, 23.548], [0.036, 7.746, 19.435], [3.519, 1.322, 23.128], [5.223, 8.899, 19.776], [0.032, 6.549, 15.644], [1.764, 5.425, 23.556], [0.016, 2.575, 21.549], [8.767, 7.865, 23.497], [5.235, 6.342, 19.655], [9.208, 8.059, 14.938], [3.345, 2.337, 19.42], [5.272, 0.171, 23.551], [3.283, 3.647, 17.845], [5.353, 4.602, 16.21], [10.241, 1.183, 17.789], [7.218, 2.387, 19.342], [0.016, 9.124, 17.986], [0.014, 5.1, 21.741], [3.514, 6.575, 23.126], [1.705, -0.117, 18.005], [8.767, 9.233, 22.019], [5.101, 4.918, 18.173], [6.977, 7.566, 19.399], [5.304, 3.4, 19.635], [8.858, 5.074, 18.209], [1.867, 5.624, 16.12], [8.764, 5.423, 23.558], [0.016, 1.318, 23.129], [5.268, 9.236, 22.023], [1.88, 0.583, 16.238], [5.266, 5.427, 23.555], [1.828, 8.989, 19.899], [8.799, 1.2, 19.792], [7.646, 3.43, 17.645], [7.019, -0.15, 21.73], [5.266, 2.614, 23.503], [8.768, 2.61, 23.511], [1.766, 9.239, 22.019], [1.764, 7.866, 23.491], [0.016, 7.826, 21.538], [7.017, 6.572, 23.128], [0.016, -0.147, 21.733], [8.766, 3.982, 22.036], [7.026, 2.573, 21.55], [5.263, 7.868, 23.497], [6.926, 5.924, 17.794], [3.518, 7.827, 21.539], [0.064, 3.821, 17.881], [1.719, 5.054, 18.206], [1.736, 3.754, 19.891], [8.771, 9.005, 19.912], [8.689, -0.242, 18.217], [8.92, 5.351, 16.13], [7.022, 7.822, 21.541], [3.516, 5.1, 21.742], [1.617, 1.241, 19.561], [3.52, -0.147, 21.735], [5.267, 3.988, 22.033], [1.769, 2.613, 23.503], [7.501, 3.947, 14.478], [8.797, 3.79, 19.893], [6.876, 0.859, 18.175], [0.015, 6.574, 23.125], [8.775, 6.517, 19.608], [3.525, 7.681, 19.468], [8.766, 0.167, 23.549], [3.557, 6.244, 17.842], [7.019, 5.099, 21.742], [1.764, 3.986, 22.032], [3.519, 2.575, 21.546], [1.569, 9.933, 14.245], [9.234, 2.384, 16.067], [3.751, 0.785, 18.347], [2.956, 7.328, 16.27], [3.103, 8.677, 17.637], [7.279, 8.72, 17.845], [6.985, 5.211, 15.783], [4.501, 7.819, 15.425], [8.723, 0.047, 15.989], [6.689, 6.607, 14.696], [6.708, 9.18, 15.06], [9.292, 7.181, 12.676], [5.329, 9.908, 17.504], [9.619, 4.231, 10.056], [2.471, 2.588, 15.571], [1.754, 6.471, 19.629], [2.919, 1.296, 13.859], [0.039, 6.414, 17.764]]}, "run_times": ["melt and quench of 2 cells with the learned potential PET-MAD, 64 runs (162 atoms): 3,599 to 6,695 s each on 4 vCPUs (AMD EPYC, Intel Xeon).", "r²SCAN relaxation, 128 runs (162 atoms): 122 to 796 s each on 16 vCPUs (AMD EPYC, Intel Xeon).", "HSE06 single point, 4 runs (162 atoms): 448 to 781 s each on 16 vCPUs (AMD EPYC, Intel Xeon)."]}